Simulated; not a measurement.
{"material": "amorphous Sn₇₂In₂₃Ga₅ oxide", "nominal_atomic_percent": {"Ga": 1.75, "In": 8.04, "O": 65.03, "Sn": 25.17}, "how_its_cells_were_made": "The learned potential PET-MAD-S 1.6 cooled 6 melts of about 101 atoms (starting temperature 3300 to 3800 K) at 72 to 250 K/ps, with its pressure corrected to DFT's, to 45% of their starting temperature, and then to 300 K in a few ps. VASP, in r²SCAN+rVV10 without spin, then relaxed each glass's atoms and volume at 0 K. Springs kept the hot anions from pairing. So fast a quench leaves more disorder than a real glass has, and the composition may really crystallise or unmix.", "cell": "Number 4 of 6. One cell's values scatter about the glass's.", "atoms_in_the_cell": {"Ga": 1, "In": 9, "O": 67, "Sn": 26}, "structure": {"method": "A learned potential's quench, last relaxed in r²SCAN+rVV10 by our DFT code.", "cubic_cell_side_angstrom": 10.909, "positions_angstrom": {"Ga": [[7.3, 1.32, 7.89]], "In": [[4.96, 3.86, 7.8], [9.06, 1.03, 3.69], [0.5, 3.2, 2.39], [5.94, 0.11, 2.63], [10.85, 6.39, 9.76], [3.36, 8.1, 4.83], [2.7, 6.62, 7.67], [2.73, 3.75, 10.22], [8.24, 4.43, 8.63]], "O": [[2.29, 9.68, 4.25], [4.42, 2.77, 9.51], [6.29, 7.26, 10.89], [1.94, 4.93, 2.95], [6.26, 5.4, 8.55], [8.69, 8.93, 6.56], [0.64, 5.87, 7.77], [1.83, 5.6, 10.46], [5.92, 7.68, 6.9], [6.43, 0.08, 6.81], [1.97, 1.74, 3.35], [6.56, 8.64, 2.06], [2.98, 0.48, 10.7], [6.89, 2.2, 2.9], [4.42, 6.61, 3.58], [6.82, 1.02, 9.71], [4.82, 5.14, 6.04], [10.75, 0.06, 4.52], [2.49, 6.35, 5.53], [10.27, 7.87, 8.3], [5.15, 9.84, 10.64], [9.83, 9.6, 2.27], [7.63, 10.23, 4.06], [0.39, 7.63, 0.47], [4.07, 10.87, 8.24], [2.47, 0.44, 6.35], [4.86, 2.36, 6.35], [1.46, 10.13, 1.6], [4.42, 4.89, 0.93], [6.74, 5.37, 2.16], [7.22, 4.39, 5.06], [4.0, 10.34, 2.12], [7.48, 3.45, 0.58], [2.26, 8.51, 6.9], [9.79, 3.9, 7.21], [9.09, 9.09, 10.46], [4.73, 3.66, 3.61], [1.02, 3.0, 9.13], [9.02, 6.95, 2.15], [9.17, 2.69, 9.62], [10.02, 7.99, 4.49], [0.27, 10.51, 8.3], [8.92, 0.52, 8.01], [0.38, 1.97, 6.91], [4.86, 1.77, 1.16], [2.95, 4.55, 8.1], [3.91, 7.51, 9.08], [10.51, 5.54, 5.29], [1.97, 2.72, 0.96], [10.26, 0.55, 10.61], [8.28, 6.09, 6.96], [7.18, 7.58, 4.62], [3.45, 7.56, 1.19], [10.62, 2.71, 4.35], [8.98, 5.58, 10.26], [1.13, 7.41, 2.99], [8.11, 2.01, 5.3], [1.81, 9.19, 9.93], [9.65, 1.98, 1.91], [10.79, 5.1, 1.49], [7.0, 3.07, 7.67], [2.11, 3.5, 5.56], [4.88, 9.45, 5.34], [5.09, 0.93, 4.32], [7.12, 8.92, 8.96], [9.18, 4.56, 3.28], [7.51, 0.03, 1.14]], "Sn": [[8.59, 5.08, 1.31], [4.84, 0.89, 9.99], [6.82, 9.25, 5.85], [10.6, 1.51, 8.77], [8.48, 1.64, 0.28], [9.92, 7.11, 6.47], [1.21, 1.48, 5.17], [0.58, 9.4, 3.47], [4.45, 0.38, 6.17], [10.5, 6.15, 3.39], [1.81, 6.33, 1.39], [9.18, 3.8, 5.29], [7.06, 9.21, 0.1], [1.06, 3.91, 7.29], [5.25, 6.66, 1.7], [6.15, 2.63, 4.77], [5.72, 3.54, 1.75], [5.83, 7.3, 8.9], [8.3, 8.5, 3.16], [2.92, 1.13, 1.74], [6.56, 6.08, 5.86], [2.19, 10.04, 8.08], [3.35, 4.87, 4.49], [10.89, 9.62, 0.33], [3.26, 9.4, 0.42], [9.11, 9.5, 8.43]]}}, "density": {"method": "The volume that VASP's r²SCAN+rVV10 gave after the learned potential's quench.", "known_error": "It was 4% from the measured density (root mean square) in 45 oxide glasses and dense films.", "g_per_cm3": 6.73}, "thermal_conductivity": {"method": "Calculated by the harmonic theory of Allen and Feldman, in r²SCAN+rVV10 without spin, by our plane-wave PAW DFT code. That relaxed the cell's atoms again at its volume, to 0.003 eV/Å, and found its force constants by perturbation theory, at 500 eV and Γ. They were interpolated to 4×4×4 wavevectors, with the long-ranged forces of the Born charges. A mode's diffusivity sums its couplings to the others by the heat flux, and we gave that sum's delta function a Gaussian's standard deviation of 1 meV, which is four spacings of the lower half of the modes. The modes have Bose–Einstein statistics, and the structure is frozen at every temperature. Anharmonicity, the long free paths of sound waves, any electrons' heat and a film's interfaces are left out.", "known_error": "It usually reads low, and it failed its check on films. For about 55 bulk oxide glasses at room temperature, it gave a median 0.8 of the measured value, and 0.65 to 1.1 for eight in ten. About a quarter of those were measured as diffusivities, which we multiplied by our own heat capacities. For 19 oxide and nitride films the median was 0.8 too, but that range was 0.5 to 1.6, and it predicted the changes between one laboratory's films no better than assuming none. In–Zn and In–Ga–Zn oxides read 0.45 to 0.75, and no oxide of Hf or Zr could be checked. Other temperatures are nearly unchecked, and the cold values can be much lower still, as Si₃N₄'s was at 100 K.", "at_300_k_w_per_m_k": 0.794, "along_x_y_and_z_at_300_k_w_per_m_k": [0.793, 0.823, 0.767], "by_temperature_w_per_m_k": {"100 K": 0.418, "150 K": 0.563, "200 K": 0.667, "250 K": 0.742, "300 K": 0.794, "400 K": 0.859, "500 K": 0.895, "600 K": 0.916}}, "dielectric_response": {"method": "Perturbation theory in r²SCAN+rVV10 by our DFT code, on a shifted 2×2×2 mesh, with the ions' part from the harmonic modes at Γ. One soft mode can dominate that part in a cell.", "known_error": "These weren't themselves checked against measurements. In 356 oxide cells both constants were a median 2% above those of a method in VASP, whose static constant erred by about 25% against measured oxides. That one was 1.6 to 1.8 times too high for five of nine films with much La or Zr, and only 0.4 to 0.6 of the four highest measured constants, those of Nb₂O₅, SrTa₂O₆, LaLuO₃ and a bismuth borate.", "electronic_dielectric_constant": 4.42, "static_dielectric_constant": 15.6, "mean_born_charges_e": {"Ga": 3.08, "In": 3.4, "O": -2.11, "Sn": 4.13}}, "notes_on_the_results": {"remarks": ["1 of the 6 melts showed Bragg peaks at first, and ended amorphous only when cooled again, faster."]}, "run_times": ["r²SCAN+rVV10 relaxation, perturbation theory with a field and Allen–Feldman sums in our DFT code (103 atoms): 1,195 s on 16 vCPUs (AMD EPYC)."]}